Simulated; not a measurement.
{"formula": "C15H17NO2", "space_group": "P2_1", "property": "relaxed structure and formation energy", "method": {"name": "r²SCAN+rVV10", "program": "dft", "known_error": "On molecular and organic crystals with hydrogen in our tests, none with a Hubbard U, it put 14 formation energies 0.1 eV per atom below their measured enthalpies, and made volumes 5% too small, on average. Its competing phases and elements may have used any of our builds. Put on one zero, their energies agreed within 0.13 meV per atom in nine of ten, but about one magnetic run in fifty ended in another state."}, "notes": ["The hull is built from a list of measured and predicted phases of these elements, in the same method. Most of those were relaxed by a learned potential and then loosely by DFT, which in a few left the potential's cell as it was.", "The formation energy leaves out zero-point energy, which matters with so much hydrogen.", "The cohesive energy is relative to free atoms, and not to free molecules.", "An organic compound can lie far above the hull and still keep, since its bonds change only over high barriers.", "The groups are judged by their atoms' distances, and leave out bonds to metals.", "A label such as C1 counts that element's sites, in the structure's order.", "The formation energy is relative to graphite, H₂ molecules, O₂ molecules and N₂ molecules.", "Our list of phases has no other structure of this formula, so none was compared.", "In a crystal of molecules, the gap in r²SCAN+rVV10 was typically 35 to 45% narrower than by G₀W₀ in our tests."], "structure": {"cell": {"a": 8.445, "b": 7.637, "c": 9.494, "beta": 101.98}, "sites": [["C", "2a", 0.0279, 0, 0.2454], ["C", "2a", 0.0924, 0.4408, 0.9877], ["C", "2a", 0.1147, 0.397, 0.1321], ["C", "2a", 0.1575, 0.5163, 0.7656], ["C", "2a", 0.1688, 0.7325, 0.5835], ["C", "2a", 0.1983, 0.1939, 0.7127], ["C", "2a", 0.2132, 0.3819, 0.6635], ["C", "2a", 0.212, 0.938, 0.0791], ["C", "2a", 0.222, 0.4805, 0.9224], ["C", "2a", 0.274, 0.3921, 0.2112], ["C", "2a", 0.3269, 0.7184, 0.5307], ["C", "2a", 0.3786, 0.4766, 1.002], ["C", "2a", 0.3826, 0.4192, 0.6445], ["C", "2a", 0.4043, 0.4311, 0.1477], ["C", "2a", 0.4297, 0.5631, 0.5849], ["H", "2a", 0.0134, 0.3646, 0.1812], ["H", "2a", 0.0776, 0.1648, 0.7316], ["H", "2a", 0.0733, 0.6506, 0.5219], ["H", "2a", 0.1251, 0.8668, 0.5717], ["H", "2a", 0.1296, 0.3963, 0.5594], ["H", "2a", 0.2223, 0.1053, 0.6295], ["H", "2a", 0.2238, 1.0323, 0.9953], ["H", "2a", 0.2318, 0.8062, 0.0414], ["H", "2a", 0.2867, 0.1679, 0.812], ["H", "2a", 0.2958, 0.3555, 0.324], ["H", "2a", 0.3013, 0.9677, 0.1764], ["H", "2a", 0.3002, 0.7212, 0.4124], ["H", "2a", 0.3989, 0.8365, 0.5623], ["H", "2a", 0.4713, 0.3169, 0.6811], ["H", "2a", 0.4788, 0.5094, 0.9517], ["H", "2a", 0.4441, 0.072, 0.424], ["H", "2a", 0.4732, 0.9237, 0.7894], ["O", "2a", 0.1327, 0.0279, 0.3526], ["O", "2a", 0.1935, 0.6924, 0.7341], ["N", "2a", 0.0539, 0.9532, 0.1132]], "relaxed_in": "r²SCAN+rVV10", "before_relaxation": {"source": "a measured one from the Crystallography Open Database", "space_group": "P2_1", "cell": {"a": 8.556, "b": 7.835, "c": 9.566, "beta": 100.67}, "sites": [["C", "2a", 0.0271, 0, 0.2411], ["C", "2a", 0.0901, 0.4457, 0.9883], ["C", "2a", 0.1113, 0.4036, 0.1308], ["C", "2a", 0.1543, 0.5183, 0.7668], ["C", "2a", 0.1726, 0.7326, 0.5885], ["C", "2a", 0.191, 0.2039, 0.7129], ["C", "2a", 0.2094, 0.3877, 0.6653], ["C", "2a", 0.2107, 0.9325, 0.0773], ["C", "2a", 0.2163, 0.4848, 0.9213], ["C", "2a", 0.267, 0.4028, 0.2062], ["C", "2a", 0.3319, 0.7182, 0.5401], ["C", "2a", 0.3698, 0.4859, 0.9982], ["C", "2a", 0.3778, 0.4234, 0.6454], ["C", "2a", 0.3943, 0.4434, 0.1416], ["C", "2a", 0.4276, 0.5634, 0.5898], ["H", "2a", 0.021, 0.3771, 0.1708], ["H", "2a", 0.076, 0.1951, 0.734], ["H", "2a", 0.091, 0.6611, 0.532], ["H", "2a", 0.13, 0.8441, 0.5784], ["H", "2a", 0.136, 0.3951, 0.575], ["H", "2a", 0.218, 0.1251, 0.644], ["H", "2a", 0.2177, 0.9943, 0.9908], ["H", "2a", 0.2298, 0.8121, 0.0638], ["H", "2a", 0.265, 0.1891, 0.801], ["H", "2a", 0.289, 0.3601, 0.308], ["H", "2a", 0.2899, 0.976, 0.155], ["H", "2a", 0.313, 0.7201, 0.439], ["H", "2a", 0.396, 0.8071, 0.573], ["H", "2a", 0.451, 0.3331, 0.679], ["H", "2a", 0.452, 0.5141, 0.9537], ["H", "2a", 0.463, 0.0661, 0.418], ["H", "2a", 0.497, 0.9421, 0.804], ["O", "2a", 0.1297, 0.0233, 0.3464], ["O", "2a", 0.1899, 0.6912, 0.7364], ["N", "2a", 0.054, 0.955, 0.1106]]}}, "values": {"formation_energy_eV_per_atom": -0.14, "energy_above_hull_meV_per_atom": 178, "cohesive_energy_eV_per_atom": 4.88, "band_gap_eV": 3.69, "gap_is_direct": true, "least_direct_gap_eV": 3.69, "density_g_per_cm3": 1.35, "volume_Å3_per_atom": 8.56, "magnetic_order": "none", "covalent_groups_of_non_metals_per_formula_unit": {"C15H17NO2": 1}, "dimensions_of_bonding": 0, "is_polar": true, "nearest_neighbours_Å": {"C–H": 1.08, "C–O": 1.22, "C–C": 1.33, "C–N": 1.37}, "neighbours": {"C1": "1 O at 1.22 Å, 1 N at 1.37 Å (O–C–N 126°) and 1 C at 1.55 Å", "C2": "2 C at 1.39 and 1.40 Å and 1 N at 1.40 Å", "C3, C10, C12 and C14": "1 H at 1.08 to 1.09 Å and 2 C at 1.38 to 1.40 Å (C–C–C 117 to 121°)", "C4": "1 O at 1.42 Å and 3 C (1 at 1.50 and 2 at 1.55 Å)", "C5": "2 H at 1.09 Å (107° apart), 1 O at 1.43 Å and 1 C at 1.52 Å (O–C–C 111°)", "C6": "3 H at 1.09 Å and 1 C at 1.52 Å", "C7": "1 H at 1.09 Å and 3 C (1 at 1.51, 1 at 1.52 and 1 at 1.55 Å)", "C8": "3 H at 1.09 Å and 1 N at 1.44 Å", "C9": "3 C (1 at 1.38, 1 at 1.40 and 1 at 1.50 Å)", "C11": "2 H at 1.09 and 1.10 Å (104° apart) and 2 C at 1.50 and 1.52 Å (C–C–C 115°)", "C13 and C15": "1 H at 1.09 Å and 2 C (1 at 1.33 and 1 at 1.50 to 1.51 Å) (C–C–C 126 to 127°)", "H1, H2, H3, H4, H5, H6, H7, H8, H9, H10, H11, H12, H13, H14, H15, H16 and H17": "1 C at 1.08 to 1.10 Å", "O1": "1 C at 1.22 Å", "O2": "2 C at 1.42 and 1.43 Å (115° apart)", "N": "3 C (1 at 1.37, 1 at 1.40 and 1 at 1.44 Å)"}, "lowest_mixture_of_other_formulas": [{"formula": "CH4", "space_group": "I-43m", "share_of_atoms": 0.357, "formation_energy_eV_per_atom": -0.258, "structure_is_from": "the Materials Project"}, {"formula": "C", "share_of_atoms": 0.357}, {"formula": "NH3·H2O", "space_group": "Pbca", "share_of_atoms": 0.2, "formation_energy_eV_per_atom": -0.675}, {"formula": "H2O", "space_group": "R-3", "share_of_atoms": 0.086, "formation_energy_eV_per_atom": -1.067, "structure_is_from": "the Materials Project"}], "energy_above_that_mixture_meV_per_atom": 178}, "measured": ["Measured at 203 K: a = 8.556 Å, b = 7.835 Å, c = 9.566 Å and β = 100.67° (Zhang and Panek, Organic letters, 2009; COD 1504031). The relaxed volume is 5.0% smaller. In the measured cell, the relaxed fractional coordinates put every atom but H within 0.12 Å of its measured place, and every H within 0.33 Å. A measured place of H is often rough, above all where it was found with X-rays, which hardly see H and put it too near the atom that it is bonded to."], "notes_on_the_results": {"notes": ["DFT reaches this structure both by itself and after a learned potential has taken the relaxation's first steps. No distortion of lower symmetry was looked for, except any that an order of spins or orbitals brings, so the crystal may be unstable against one.", "The strongest bonds, judged by their lengths, form separate C₁₅H₁₇O₂N groups, and the shortest contact between those is H–H at 2.03 Å. Between atoms other than H it is C–O at 3.12 Å.", "No moments survive from a start with parallel spins.", "The band gap is direct, at the zone-boundary point k = (0.5, 0, 0). The conduction bands are as low at a point near k = (0.5, 0.3, 0), to within 0.01 eV. Here k is in the reciprocal axes of the conventional cell."]}, "run_times": {"relaxation_and_ground_state": ["The learned potential PET-MAD, first guess at the structure, which DFT may not use (70 atoms): 44 s on 4 vCPUs (AMD EPYC).", "r²SCAN+rVV10 single point, 2 runs (70 atoms, 18 k-points, spin-polarised): 19 to 28 s each on 16 vCPUs (Intel Xeon).", "r²SCAN+rVV10 relaxation, 4 runs (70 atoms): from 21 s (12 k-points, 8 steps) to 51 s (18 k-points, 13 steps) on 16 vCPUs (Intel Xeon), summing to 2.4 min.", "r²SCAN+rVV10 single point with band energies, 2 runs (70 atoms, 18 k-points): 26 s (bands at 44 k-points) and 46 s (bands at 69 k-points) on 16 vCPUs (Intel Xeon).", "Together these used 73 vCPU-minutes."]}}